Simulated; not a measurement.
{"formula": "As2Te3", "space_group": "C2/m", "property": "point defect", "of": {"defect": "Zr on As's site", "site": ["As", "4i", 0.295, 0, 0.8586]}, "method": {"name": "r²SCAN+rVV10 supercell at one k-point, searched from several starting structures in PBEsol, corrected for its size, and set against HSE06's band edges, with the energies of the states that are stable or nearly so from a larger supercell of 100 atoms", "program": "VASP 6.6.1, with our DFT code for the band edges and the permittivity, and pydefect 0.10.1 for the correction", "known_error": "Twenty donors' levels were 0.15 eV from measured ones on average, but the seven deeper than 0.1 eV were 0.4 off and the worst 1.4; formation energies were 0.5 eV off for Schottky and Frenkel pairs, nearly all in halides, and a like calculation of neutral oxygen vacancies was 0.8 eV off; those tests had no larger supercell. This method failed a later check on impurities in Ge, which was that check's only host with a gap under 1 eV. It missed 7 of 21 measured levels, and we allowed at most a fifth. With each missed one put at a band edge, it was off by 24% of the gap on average, and a guess of mid-gap by 23%. That leaves out 9 more, which it hadn't settled or hadn't been run for."}, "notes": ["The remaining notes are on the crystal's structure and ground state.", "Without spin–orbit coupling, a narrow gap in r²SCAN+rVV10 of a compound of Sb, Te, Hg or Tl can be too wide as well as too narrow.", "With spin–orbit coupling a gap in r²SCAN+rVV10 is usually too narrow, so it needn't be nearer the real one than the gap without."], "caution": "Some of these results are doubtful; see the notes after them.", "values": {"host_band_gap_eV": 0.76, "stable_charges": [1, -1], "further_charges_may_be_stable": true, "transition_levels": [{"charges": "+1/-1", "above_valence_band_eV": 0.73, "below_conduction_band_eV": 0.03}], "formation_energy_with_fermi_level_at_valence_band_top_eV": {"+1": 0.38, "-1": 1.85, "-2": 2.73, "-3": 3.57}, "formation_energy_with_fermi_level_in_mid_gap_eV": 0.76, "growth_for_these_energies": {"favours_the_defect": "most", "chemical_potentials_from_elements_at_0_K_eV": {"Zr": -3.38, "As": 0.0}, "in_equilibrium_with": ["elemental As", "solid ZrTe₅ from the Materials Project"]}}, "structure": {"cell": {"a": 14.624, "b": 4.022, "c": 9.994, "beta": 94.77}, "sites": [["As", "4i", 0.1179, 0, 0.4386], ["As", "4i", 0.295, 0, 0.8586], ["Te", "4i", 0.1284, 0, 0.9681], ["Te", "4i", 0.2787, 0, 0.336], ["Te", "4i", 0.465, 0, 0.712]], "relaxed_in": "r²SCAN+rVV10", "starting_structure": "a measured one from the Crystallography Open Database"}, "ground_state": {"method": "r²SCAN+rVV10", "program": "our DFT code", "energy_above_hull_meV_per_atom": 0, "magnetic_order": "none"}, "notes_on_the_results": {"notes": ["Charges from +1 to −3 were calculated, in a supercell of 50 atoms whose images lie 10.0 Å apart. There, at one mean-value k-point, away from Γ, VASP relaxed 44 defect structures with PBEsol, and then, with r²SCAN+rVV10, the best at each charge that the defect held. A relaxation stops, often at its first step in the second functional, once it is predicted to gain under 4 meV more in the first or 8 meV in the second, and that gain is counted. One that runs out of steps may have up to 50 meV left. The size correction (after Kumagai and Oba) uses a static permittivity of 21 to 137 by axis. Each of two sites of As had its own search through the charges. The numbers here are for the site As2, on which the defect costs least in r²SCAN+rVV10, to within 0.05 eV, at a charge of −1.", "Aligned by the mean electrostatic potential, HSE06's valence-band top lies 0.13 eV below r²SCAN+rVV10's, and its conduction-band bottom 0.11 eV above r²SCAN+rVV10's, whose gap is 0.52 eV with the supercell's settings. These values leave out spin–orbit coupling, which narrows the ground state's gap by 0.14 eV. Unless it is said below, a deep level stays put while those edges move, so its depth changes by that edge's shift.", "With r²SCAN+rVV10, VASP also relaxed the states that are stable or nearly so in a larger supercell, of 100 atoms whose images lie 14.6 Å apart, and corrected them likewise. That changed their energies by +0.34 eV at +1, +0.53 eV at 0, +0.59 eV at −1, +0.78 eV at −2 and +0.90 eV at −3. The results include those changes, while the structures and any other state's energy are the first cell's. Counting from the valence-band top, the first cell alone gave (+1/−1) at 0.61 eV. A still larger cell might move (+1/−1) and the formation energy by up to as much again, either way.", "The level (+1/−1) takes more than one electron at once, but there the charge 0 lies 0.02 eV higher by a hydrogen-like estimate, so near that a negative U isn't shown.", "At a charge of +1, it has 6 Te at 2.82 to 2.94 Å, where As had 6 Te at 2.75 to 2.99 Å. At a charge of −1, it has 1 As at 2.87 Å and 6 Te at 2.87 to 3.02 Å, where As had 6 Te at 2.75 to 2.99 Å, and lies 0.6 Å off the site.", "At a charge of −3 it or the atoms near it can rearrange, but the best such structure that was found misses being stable by 0.20 eV where it comes nearest: it has 2 As at 2.70 to 2.94 Å and 6 Te at 2.89 to 3.03 Å, where As had 6 Te at 2.75 to 2.99 Å, and lies 0.5 Å off the site, and one As atom has moved 1.1 Å off its site, and two Te have formed a bond of 3.24 Å.", "At a charge of −1 and −3 at least one starting structure didn't settle, or rearranged the whole cell, and is left out. Where Zr has a partly filled d or f shell, its levels are less sure, since r²SCAN misplaces such a shell.", "The levels on the other site are only for information, and are from r²SCAN+rVV10's energies in the first supercell, counted from HSE06's valence-band top. On As1 it costs 0.45 eV more in mid-gap, and has (+1/0) at 0.68 eV.", "At a charge of −2, where it isn't stable, the last carriers may be the band's own, which only so small a cell holds near the defect. The level (+1/−1) lies so near the conduction-band bottom that the charge −1 may not be stable. Each charge's spin was chosen at a k-point that splits degenerate levels, and in PBEsol unless another came close there, so a higher one may be the true one. At a charge of 0, −1, −2 and −3 the larger supercell changed the energy by far more than is usual, so the two cells may have relaxed to different structures, and the energies and levels there are less sure. Only the nearest neighbours are listed, so longer bonds may be left out. An element's sites are numbered in the order in which the structure lists them.", "The functionals r²SCAN+rVV10, HSE06 and DD-RSH-CAM agree that this defect can turn positive (a donor level), but not on whether it can also turn negative (an acceptor level): in r²SCAN+rVV10 and HSE06 it is stable at a charge of +1 and −1; in DD-RSH-CAM at +1 and 0. A level counts here however deep it is, and needn't dope the crystal. Further charges may be stable in r²SCAN+rVV10 and HSE06. The one level that can be compared is (+1/−1): r²SCAN+rVV10 and HSE06 put it 96% and 97% of the way up their gaps, and differ by 1% of the gap. These results aren't independent: each hybrid starts from r²SCAN+rVV10's structures and spins and tries no other charge, and r²SCAN+rVV10 takes HSE06's band edges."]}, "run_times": {"this_property": ["Our DFT code, r²SCAN single point, 2 runs (10 atoms): 6 s (40 k-points) and 16 s (120 k-points) on 4 vCPUs.", "Our DFT code, r²SCAN single point with band energies, 2 runs (10 atoms, 96 k-points): 3 s (bands at 26 k-points) and 3 s (bands at 141 k-points) on one H100 GPU.", "Our DFT code, r²SCAN single point with band energies, 2 runs (10 atoms, 96 k-points): 7 s (bands at 86 k-points) and 7 s (bands at 70 k-points) on 16 vCPUs (AMD EPYC).", "Our DFT code, r²SCAN single point with band energies (10 atoms, 81 k-points, bands at 4 k-points): 10 s on 4 vCPUs (Intel Xeon 6975P-C).", "Our DFT code, HSE06 single point with band energies (10 atoms, 60 k-points, bands at 12 k-points): 4.5 min on 16 vCPUs (AMD EPYC).", "Our DFT code, r²SCAN DFPT Γ-point phonons, permittivity and Born charges with their ground state (10 atoms, 120 k-points, 1,120-point k-mesh for the density and further k-points of its own for the field's response): 12 s on one H100 GPU.", "pydefect, finite-size charge corrections, 49 runs: 2 to 4 s each on 4 vCPUs, summing to 2.1 min.", "Its runs, timed or not, include those on the perfect crystal, and any on an element, but not those behind its hull of competing phases."]}}